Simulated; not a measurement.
{"formula": "UNb3O10", "space_group": "Fddd", "property": "Bader charges", "method": {"name": "r²SCAN+U (U = 1 eV on uranium), with Bader's analysis of the density", "program": "our DFT code", "known_error": "In our tests on over 100 crystals, our DFT code's and VASP's mean charges of an element differed by 0.01 e in the median, and by about 0.3 e at most, in perchlorates, where our DFT code's match a calculation with all the electrons."}, "notes": ["Sites are numbered by element in the order of the structure's list, and are given only where an element's atoms differ by 0.05 e or more.", "A Bader charge is not an oxidation state: in a salt it's usually smaller, and in an alloy it also counts how the atoms share the space.", "Our own script averages the atoms' charges, and gives any maximum of the density on a bond between two like atoms of a non-metal or metalloid to those atoms.", "The values leave out spin–orbit coupling.", "The remaining notes are on the crystal's structure and ground state.", "The ground state's moments on uranium are the spins alone, without the orbital moments that spin–orbit coupling brings. The real moments on uranium, and their order, may be quite different, or they may vanish.", "In our tests on UO₂, CeO₂ and CeF₃, the gap in r²SCAN+U was about 1 to 3 eV too narrow (against the measured gaps in Chen and Kaltsoyannis, J. Phys. Chem. C 126, 11426, 2022; Lukens et al., Chemical Science, 2023; and Itoh et al., Journal of Luminescence, 2009).", "With spin–orbit coupling a gap in r²SCAN+U is usually too narrow, so it needn't be nearer the real one than the gap without.", "r²SCAN+U can choose the wrong magnetic order, or give one to a crystal that really has none."], "caution": "The crystal's structure or ground state is in some doubt; see the notes after the results.", "structure": {"origin_choice": 2, "cell": {"a": 7.449, "b": 12.857, "c": 15.871}, "sites": [["U", "8a", 0.125, 0.125, 0.125], ["Nb", "8b", 0.125, 0.125, 0.625], ["Nb", "16g", 0.125, 0.125, 0.3849], ["O", "16f", 0.125, 0.3271, 0.125], ["O", "16g", 0.125, 0.125, 0.0071], ["O", "16g", 0.125, 0.125, 0.5004], ["O", "32h", 0.0712, 0.2735, 0.8779]], "relaxed_in": "r²SCAN+U (U = 1 eV on uranium)", "starting_structure": "a measured one from the Crystallography Open Database"}, "values": {"mean_charges_e": {"U": 2.87, "Nb": 2.94, "O": -1.17}, "charges_of_unlike_sites_e": {"O1": -1.22, "O2": -1.08, "O3": -1.12, "O4": -1.21}, "mean_basin_volumes_Å3": {"U": 16.4, "Nb": 9.0, "O": 14.7}}, "ground_state": {"method": "r²SCAN+U", "program": "our DFT code", "energy_above_hull_meV_per_atom": 3, "magnetic_order": "ferromagnetic", "kind_of_order_is_decided_in_this_method": false}, "notes_on_the_results": {"notes": ["The remaining notes are on the crystal's structure and ground state.", "The magnetic order is undecided, since the lowest states are too close to rank with confidence."]}, "run_times": {"this_property": ["Our DFT code, r²SCAN+U single point with Bader charges (28 atoms, 5×5×5 k-mesh, spin-polarised): 40 s on 16 vCPUs (AMD EPYC)."]}}